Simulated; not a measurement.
{"formula": "Ba2RhAu", "space_group": "Amm2", "property": "plasma frequency and Fermi velocity", "method": {"name": "r²SCAN", "program": "The DFT code and BoltzTraP2 26.3.1", "known_error": "In our tests on 28 metals, its plasma frequencies missed the measured ones by 13% in the median and were mostly too high, most of all in the magnets Fe and FeSn, at 1.7 and 2.6 times the measured."}, "notes": ["BoltzTraP2 interpolated the bands from 5348 irreducible k-points. The sums over the Fermi surface are at 300 K, without spin–orbit coupling. The plasma frequency is Drude's, unscreened. All electrons are taken to have one mean free path λ, which isn't calculated. Correlations that make electrons heavier are left out."], "structure": {"cell": {"a": 4.648, "b": 4.543, "c": 11.693}, "sites": [["Ba", "2a", 0, 0, 0], ["Ba", "2b", 0.5, 0, 0.2806], ["Rh", "2a", 0, 0, 0.7049], ["Au", "2b", 0.5, 0, 0.5766]], "relaxed_in": "r²SCAN", "starting_structure": "a calculated one, made by putting other elements into a structure from the Materials Project or the Crystallography Open Database and relaxing it with the learned potential PET-OMat"}, "values": {"plasma_frequency_eV": 1.69, "rms_fermi_velocity_1e5_m_per_s": 4.08, "resistivity_times_mean_free_path_1e-16_ohm_m2": 73.4, "lowest_plasma_frequency_eV": 1.28, "highest_plasma_frequency_eV": 2.23, "resistivity_times_mean_free_path_along_best_axis_1e-16_ohm_m2": 44.5, "resistivity_times_mean_free_path_along_worst_axis_1e-16_ohm_m2": 115}, "ground_state": {"method": "r²SCAN", "program": "dft", "energy_above_hull_meV_per_atom": 40, "magnetic_order": "none"}, "notes_on_the_results": {"notes": ["The plasma frequency is 2.23 eV along a, 1.41 along c and 1.28 along b, with a root mean square of 1.69. On their own k-mesh, these sums have 0.20 states per eV and atom at the Fermi level.", "The resistivity times λ is 44.5 × 10⁻¹⁶ Ω m² along a, 103 along c and 115 along b, with a harmonic mean of 73.4."]}, "run_times": {"this_property": ["r²SCAN single point with band energies, 6 runs (4 atoms, 420 k-points): from 19 s (bands at 112 k-points) to 41 s (bands at 320 k-points) on 4 vCPUs (AMD EPYC), summing to 3.2 min.", "r²SCAN single point with band energies, 5 runs (4 atoms, 420 k-points): from 14 s (bands at 707 k-points) to 29 s (bands at 1,783 k-points) on 16 vCPUs (AMD EPYC), summing to 1.8 min.", "BoltzTraP2, band interpolation and Boltzmann transport, 4 runs (4 atoms, 3 bands): from 4 s (112 irreducible k-points) to 15 s (1,845 irreducible k-points) on 4 vCPUs, summing to 27 s.", "BoltzTraP2, band interpolation and Boltzmann transport (4 atoms, 3 bands, 5,348 irreducible k-points): 2.3 min on 32 vCPUs (AMD EPYC).", "Together these used 2.0 vCPU-hours."]}}